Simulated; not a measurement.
{"formula": "Mg3RuPd2Sn3", "space_group": "P-62m", "property": "band gap", "method": {"name": "HSE06, without phonons or spin–orbit coupling", "program": "dft", "known_error": "In our tests HSE06 closed several narrow gaps, of up to 0.3 eV, and an optical one of 0.75 eV. A zero can also be false where the real crystal has a lower symmetry."}, "values": {"band_gap_eV": 0.0, "band_gap_with_spin_orbit_eV": null}, "structure": {"cell": {"a": 7.566, "c": 3.369}, "sites": [["Mg", "3f", 0.3845, 0, 0], ["Ru", "1a", 0, 0, 0], ["Pd", "2d", "1/3", "2/3", 0.5], ["Sn", "3g", 0.7203, 0, 0.5]], "relaxed_in": "r²SCAN", "starting_structure": "a calculated one from the Alexandria database"}, "ground_state": {"method": "r²SCAN", "program": "dft", "energy_above_hull_meV_per_atom": 8, "band_gap_eV": 0.0, "band_gap_with_spin_orbit_eV": 0.0, "magnetic_order": "none"}, "notes_on_the_results": {"notes": ["HSE06 with spin–orbit coupling wasn't run, since so plain a metal would have no gap with it either."]}, "run_times": {"this_property": ["HSE06 single point with band energies (9 atoms, 128 k-points, bands at 7 k-points): 2.1 min on 16 vCPUs (AMD EPYC)."]}}